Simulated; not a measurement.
{"series": "Displacing an atom A, bonded to 4 X, in crystals AX of the zinc blende structure, with the kick's direction fixed (random direction 5, along [0.27 −0.77 1], 48° from pointing at a bonded neighbour)", "what_changes": "the crystal", "about": "These values are gathered from the members' own records, and the series may have further members that aren't given here. A pair of members is compared in the methods that have both. The methods disagree on it if two put it in opposite orders, each by more than any stated margin, and it's otherwise too close to tell if one is within that margin. Signs are counted likewise. A percentage is null where the mean size is within the margin. Agreement between methods doesn't show that they're right.", "quantities": [{"quantity": "the threshold displacement energy for any lasting damage, in eV", "methods_and_checks": ["Molecular dynamics in r²SCAN, in VASP, from rest, in cells of about 140 to 200 atoms. The damage may be among any of the crystal's elements, and not only the struck one. In tetrahedral semiconductors this method passed its check against measurements. It sets r²SCAN's least threshold for a vacancy and an interstitial, over 10 to 16 directions, against one study's least threshold for each atom, as measured by irradiation with electrons: Si in Si, 10.4 against 12.9 eV (−19%, Loferski and Rappaport, Phys. Rev. 111, 432 (1958)); Ge in Ge, 9.52 against 14.5 eV (−34%, Loferski and Rappaport, Phys. Rev. 111, 432 (1958)); C in diamond, 31.1 against 35 eV (−11%, Phys. Rev. B 14, 3690 (1976)); C in SiC (3C), 18 against 21 eV (−14%, Limoge, C. R. Physique 9, 370 (2008)); As in GaAs, 10.4 against 10 eV (+4%, Barry et al., IEEE Trans. Nucl. Sci. 37, 1726 (1990)); P in InP, 10.4 against 8 eV (+30%, Massarani and Bourgoin, Phys. Rev. B 34, 2470 (1986)); Ga in GaN, 23.7 against 19 eV (+25%, IEEE Trans. Nucl. Sci. (2002)). The median error is 19%, against a pass mark of 25%. Of the 13 pairs whose measured values differ by a factor of 1.5 or more, 11 are in the right order, against a mark of 80%, and the error in their log ratios is 32% of those ratios' size, against a mark of 50%. Our rule for an empty site was changed after InP's first results had been seen. That is 7 of the 14 atoms that were planned, and the rest were left out for their cost and their little use in chips. Indium in InP wasn't among them, as its two measurements disagree (3 to 4 eV, and 6.7), but our 10.4 eV is at least 55% over both, and with 6.7 the pairs' order would just miss its mark. Our damage may be among any element and has to last only a picosecond or less, whereas a measurement is put down to one element, and sees only defects that last far longer."], "members": [{"member": "Al in AlAs", "r²SCAN": 10.4}, {"member": "Al in AlSb", "r²SCAN": 9.52}, {"member": "B in BN", "r²SCAN": 112.0}, {"member": "Ga in GaP", "r²SCAN": 12.5}, {"member": "Ga in GaSb", "r²SCAN": 7.24, "PBEsol": 6.61}, {"member": "In in InP", "r²SCAN": 15.0}, {"member": "Si in SiGe", "note": "This ordered crystal stands in for the alloy in chips, which is random.", "r²SCAN": 11.4}]}, {"quantity": "the threshold displacement energy for a vacancy and an interstitial, in eV", "methods_and_checks": ["Molecular dynamics in r²SCAN, in VASP, from rest, in cells of about 140 to 200 atoms. The damage may be among any of the crystal's elements, and not only the struck one. In tetrahedral semiconductors this method passed its check against measurements. It sets r²SCAN's least threshold for a vacancy and an interstitial, over 10 to 16 directions, against one study's least threshold for each atom, as measured by irradiation with electrons: Si in Si, 10.4 against 12.9 eV (−19%, Loferski and Rappaport, Phys. Rev. 111, 432 (1958)); Ge in Ge, 9.52 against 14.5 eV (−34%, Loferski and Rappaport, Phys. Rev. 111, 432 (1958)); C in diamond, 31.1 against 35 eV (−11%, Phys. Rev. B 14, 3690 (1976)); C in SiC (3C), 18 against 21 eV (−14%, Limoge, C. R. Physique 9, 370 (2008)); As in GaAs, 10.4 against 10 eV (+4%, Barry et al., IEEE Trans. Nucl. Sci. 37, 1726 (1990)); P in InP, 10.4 against 8 eV (+30%, Massarani and Bourgoin, Phys. Rev. B 34, 2470 (1986)); Ga in GaN, 23.7 against 19 eV (+25%, IEEE Trans. Nucl. Sci. (2002)). The median error is 19%, against a pass mark of 25%. Of the 13 pairs whose measured values differ by a factor of 1.5 or more, 11 are in the right order, against a mark of 80%, and the error in their log ratios is 32% of those ratios' size, against a mark of 50%. Our rule for an empty site was changed after InP's first results had been seen. That is 7 of the 14 atoms that were planned, and the rest were left out for their cost and their little use in chips. Indium in InP wasn't among them, as its two measurements disagree (3 to 4 eV, and 6.7), but our 10.4 eV is at least 55% over both, and with 6.7 the pairs' order would just miss its mark. Our damage may be among any element and has to last only a picosecond or less, whereas a measurement is put down to one element, and sees only defects that last far longer."], "members": [{"member": "Al in AlAs", "r²SCAN": 10.4}, {"member": "Al in AlSb", "r²SCAN": 9.52}, {"member": "B in BN", "r²SCAN": 112.0}, {"member": "Ga in GaP", "r²SCAN": 12.5}, {"member": "Ga in GaSb", "r²SCAN": 7.24}, {"member": "In in InP", "r²SCAN": 15.0}, {"member": "Si in SiGe", "note": "This ordered crystal stands in for the alloy in chips, which is random.", "r²SCAN": 11.4}]}, {"quantity": "the energy stored in the relaxed damage that the weakest damaging kick leaves, in eV", "methods_and_checks": ["Single points in VASP, without spin, on the damage that r²SCAN's molecular dynamics left, relaxed in r²SCAN. The members' damage may be of different kinds. These energies haven't been checked against measurements."], "members": [{"member": "Al in AlAs", "r²SCAN": 5.43, "PBEsol": 4.61, "RPBE": 4.7, "HSE06": 5.48}, {"member": "Al in AlSb", "r²SCAN": 4.65, "PBEsol": 3.82, "RPBE": 3.89, "HSE06": 4.93}, {"member": "B in BN", "r²SCAN": 15.5, "PBEsol": 15.44, "RPBE": 15.47, "HSE06": 15.84}, {"member": "Ga in GaP", "r²SCAN": 6.42, "PBEsol": 5.56, "RPBE": 5.65, "HSE06": 6.54}, {"member": "Ga in GaSb", "r²SCAN": 4.08, "PBEsol": 3.18, "RPBE": 3.14, "HSE06": 4.66}, {"member": "In in InP", "r²SCAN": 5.48, "PBEsol": 4.84, "RPBE": 4.85, "HSE06": 5.64}, {"member": "Si in SiGe", "note": "This ordered crystal stands in for the alloy in chips, which is random.", "r²SCAN": 7.02, "PBEsol": 5.49, "RPBE": 5.64, "HSE06": 7.22}], "agreement": {"margin": 0.2, "all methods": {"on_each_member's_sign": {"agree": 7, "disagree": 0}, "on_each_pair's_order": {"agree": 19, "disagree": 0, "too_close_to_tell": 2}}, "PBEsol against r²SCAN": {"on_each_member's_sign": {"agree": 7, "disagree": 0}, "on_each_pair's_order": {"agree": 19, "disagree": 0, "too_close_to_tell": 2}, "mean_difference": -0.806, "mean_absolute_difference_as_percent_of_the_mean_size": 11.6, "mean_absolute_difference_in_changes_between_members_as_percent_of_their_mean_size": 12.4}, "RPBE against r²SCAN": {"on_each_member's_sign": {"agree": 7, "disagree": 0}, "on_each_pair's_order": {"agree": 19, "disagree": 0, "too_close_to_tell": 2}, "mean_difference": -0.749, "mean_absolute_difference_as_percent_of_the_mean_size": 10.8, "mean_absolute_difference_in_changes_between_members_as_percent_of_their_mean_size": 11.8}, "HSE06 against r²SCAN": {"on_each_member's_sign": {"agree": 7, "disagree": 0}, "on_each_pair's_order": {"agree": 20, "disagree": 0, "too_close_to_tell": 1}, "mean_difference": 0.247, "mean_absolute_difference_as_percent_of_the_mean_size": 3.6, "mean_absolute_difference_in_changes_between_members_as_percent_of_their_mean_size": 5.4}}}]}